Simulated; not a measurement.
{"formula": "SrMnPu2N4", "space_group": "Cmcm", "property": "band gap", "method": {"name": "HSE06, without phonons or spin–orbit coupling", "program": "dft", "known_error": "We have no test on such magnets, and in our tests on four magnetic dioxides of actinides HSE06 missed the measured gap by 0.3 eV on average."}, "notes": ["Whether the gap is direct is judged in the zone of the magnetic cell, which is twice as large as the crystal's primitive cell and folds its bands.", "HSE06 can hold up moments and open a false gap in a compound that is really a metal, as many with one d electron or a mixed valence are.", "Spin–orbit coupling, which is left out, splits a partly filled f shell, and may change this gap markedly.", "The remaining notes are on the crystal's structure and ground state.", "A partly filled 5f shell has several states in r²SCAN, and a calculation can end in one that is up to 0.1 eV per atom above the lowest, with another gap and another ranking of the magnetic orders.", "r²SCAN puts the filled 5f levels of plutonium too high and the empty ones too low, so the real gap may be much wider than r²SCAN's.", "r²SCAN can choose the wrong magnetic order, or give one to a crystal that really has none."], "caution": "The crystal's structure or ground state is in some doubt; see the notes after the results.", "structure": {"cell": {"a": 3.522, "b": 11.741, "c": 11.738}, "sites": [["Sr", "4c", 0, 0.0962, 0.25], ["Mn", "4c", 0, 0.8294, 0.25], ["Pu", "8f", 0, 0.3688, 0.0499], ["N", "4a", 0, 0, 0], ["N", "4c", 0, 0.4184, 0.25], ["N", "8f", 0, 0.2581, 0.6099]], "relaxed_in": "r²SCAN", "starting_structure": "a calculated one from the Alexandria database"}, "values": {"band_gap_eV": 1.31, "gap_type": "indirect", "least_direct_gap_eV": 1.35, "band_gap_with_spin_orbit_eV": null}, "ground_state": {"method": "r²SCAN", "program": "dft", "energy_above_hull_meV_per_atom": 46, "band_gap_eV": 0.43, "band_gap_with_spin_orbit_eV": 0.36, "magnetic_order": "antiferromagnetic"}, "notes_on_the_results": {"notes": ["HSE06 with spin–orbit coupling isn't set up here for magnets. The change that the coupling makes in r²SCAN would leave a gap of 1.25 eV, but what it does to this partly filled shell there needn't hold in HSE06.", "The remaining notes are on the crystal's structure and ground state.", "The ground state's moments on plutonium are the spins alone, without the orbital moments that spin–orbit coupling brings. The real moments on plutonium, and their order, may be quite different, or they may vanish.", "In its magnetic order, a distortion shifts atoms by up to 0.03 Å, which is averaged out in the structure that is given.", "The ground state's band edges weren't searched for again with spin–orbit coupling, so its gap with that may be too wide."]}, "run_times": {"this_property": ["HSE06 single point with band energies, 2 runs (32 atoms, 18 k-points, bands at 10 k-points, spin-polarised): 85 to 93 min each on 16 vCPUs.", "PBEsol+U single point, with its SCF unconverged (32 atoms, 6 k-points, spin-polarised): 3.8 min on 4 vCPUs (Intel Xeon).", "PBEsol+U single point, 2 runs (32 atoms, 6 k-points, spin-polarised): 52 s to 9.9 min each on 4 vCPUs (Intel Xeon).", "PBEsol+U search for the lowest filling of the orbitals (32 atoms, 6 k-points, spin-polarised, light settings): 13 min on 4 vCPUs (Intel Xeon).", "Together these used 49 vCPU-hours."]}}